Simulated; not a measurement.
{"formula": "LaFeGa2", "space_group": "Cmmm", "property": "magnetocrystalline anisotropy and orbital moments", "method": {"name": "r²SCAN with spin–orbit coupling, in the projected form, by second variation, summed by tetrahedra", "program": "dft", "known_error": "On 20 ferromagnetic metals in our tests, given their measured structures and orders, it had the measured easy direction for 16 and the anisotropy constant within a factor of two for 10, but another order can reverse its sign. r²SCAN has no unique form for spins that can tilt. On 60 random magnets with small cells, in the DFT code but with smearing, older PAW data and coarser k-meshes, the spin–orbit part in its multicollinear form, which we trust less, differed from the projected form's by a median of 21%, and had the other sign for 6. In the projected form, second variation came within 10% of self-consistent runs for 56 of the 58 of those that had both."}, "notes": ["The anisotropy is for 0 K, and includes the dipolar energy. We haven't tested the orbital moments against measurements.", "An element's sites are numbered as they come in the structure.", "The remaining notes are on the crystal's structure and ground state.", "r²SCAN puts the magnetic metals Cr, Fe and Co too low in energy beside many of their compounds, so one that has been made can seem unstable, most of all where that element is among its competing phases.", "r²SCAN can give a metal moments that are too large, or that the real one lacks, and can choose the wrong order."], "caution": "Some of these results are doubtful; see the notes after them.", "structure": {"cell": {"a": 4.317, "b": 17.67, "c": 4.403}, "sites": [["La", "4i", 0, 0.3558, 0], ["Fe", "4j", 0, 0.0694, 0.5], ["Ga", "2a", 0, 0, 0], ["Ga", "2c", 0.5, 0, 0.5], ["Ga", "4j", 0, 0.2103, 0.5]], "relaxed_in": "r²SCAN", "starting_structure": "a calculated one from the Open Quantum Materials Database"}, "values": {"anisotropy_constant_MJ_per_m3": 0.18, "anisotropy_energy_meV_per_magnetic_atom": 0.094, "easy_axis": "[1 0.58 0]", "hard_axis": "c", "direction_is_clear_of_the_k_point_error": true, "orbital_moments_μB": {"spins along [1 0.58 0]": {"Fe": 0.054, "Ga3": 0.0}, "spins along [1 −0.10 0]": {"Fe": 0.053, "Ga3": -0.002}}}, "ground_state": {"method": "r²SCAN", "program": "dft", "energy_above_hull_meV_per_atom": 163, "magnetic_order": "antiferromagnetic"}, "notes_on_the_results": {"notes": ["In the calculated order, spins are parallel out to 2.45 Å, and opposed in all of the Fe–Fe pairs at 4.32 Å and in all at 4.40 Å. The real crystal's pattern can be another.", "Spin–orbit coupling is added to the collinear state by second variation. In r²SCAN the spin moments within atomic spheres are Fe ±2.75, Ga3 ±0.03 μB.", "The easiest direction is [1 0.58 0]. Spins along [1 −0.10 0] cost 0.094 meV per magnetic atom more, and along c, the hardest, 0.229. The barrier between the first two is K = 0.179 MJ/m³, to within about 0.045 from the k-points and how they are summed. The order has less symmetry than the crystal, and this is for the domain whose spins are reversed by the shortest step along [1 −1 0] and kept by that along [110].", "In meV per magnetic atom, the energy along [1 −0.10 0] less that along [1 0.58 0] is made of +0.0138 from spin–orbit coupling in second variation with smearing, +0.0472 from removing the smearing and +0.0326 from the dipolar fields between the atoms (without a sample's shape). Half the change in each element's spin–orbit energy is La +0.0303, Fe −0.0647, Ga +0.0472. That splits what two elements cause together equally between them, and would add up to the first part if second order were exact. The shares leave out what removing the smearing adds, so they are at best a rough guide to which element causes the anisotropy.", "Orbital moments are means over a site's atoms, projected on orthogonalised (Löwdin) atomic orbitals, in second variation, and positive where parallel to the atom's spin.", "The elements' parts nearly cancel, so second variation may be far off a self-consistent result.", "The dipolar part is summed over the spin density of the run without spin–orbit coupling. It leaves out each atom's field on itself, taking an atom to be all the points that lie nearest to it. With touching spheres as the atoms, it would be +0.031 meV per magnetic atom, in place of +0.033.", "In its projected form, r²SCAN sees the spin density only along the direction that is being tested, so a tilt of the spins away from that direction has no exchange field.", "The finest k-mesh has 1,176 points. The directions' energies are summed on it by tetrahedra, which have no smearing but converge more slowly with the k-mesh. The density, the spin and orbital moments and the elements' shares have a Gaussian smearing of 0.1 eV. The PAW data and the cutoff, of 561 eV, are the defaults of the DFT code."]}, "run_times": {"this_property": ["r²SCAN single point (16 atoms, 147 k-points, spin-polarised): 2.5 min on 8 vCPUs (Intel Xeon).", "NumPy and SciPy, dipolar sum over the spin density: 22 s on 8 vCPUs (Intel Xeon).", "r²SCAN single point with force-theorem magnetic anisotropy, continued from the converged state (16 atoms, 147 k-points, 1,176-point k-mesh for the non-self-consistent bands, spin-polarised): 23 min on 8 vCPUs (Intel Xeon).", "Together these used 3.5 vCPU-hours."]}}